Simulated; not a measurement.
{"step": "SiFCH3* → SiCH3* + F*", "face": "Mo(110)", "about": "Part of a network of reactions for the thermal atomic layer deposition of Mo on itself. The slab was cut from the crystal at rev-vdW-DF2's lattice (a = 3.149 Å), and is 6.7 Å thick, with its lowest 50% of atoms held. In rev-vdW-DF2's tests of this slab with Cl, CO and an adatom, a finer k-mesh than the energies' moved an energy of adsorption by up to 0.03 eV (1.5%), a wider cell (where the site was the same) by 0.02 eV (0.8%), and more held layers by 0.02 eV (0.9%), where the percentages are of those energies' mean size. ", "method": "Plane-wave PAW DFT in our DFT code. rev-vdW-DF2 made the structures and vibrations, from starts that learned potentials proposed, and r²SCAN+rVV10, optB88-vdW and RPBE are single points on those structures. optB88-vdW is close kin to rev-vdW-DF2, so their agreement shows little, and RPBE has no dispersion, so it binds large fragments too weakly. A star marks what is adsorbed. Each fragment is alone in its cell on a clean face, where a film that grows is crowded and rough. Energies are electronic, with no zero-point energy unless they say so. The slab is Mo64, with its lowest 32 atoms held, in a cell of 1.12 nm² by 25 Å, with a dipole correction. Its k-mesh is 2×2 shifted for structures and 3×3 for energies, which are extrapolated from a Gaussian smearing of 0.2 eV. Each energy had a search for lower electronic states. rev-vdW-DF2's also tested for a magnet, and the other methods have spin only where it found one. Wavenumbers are with the slab held still, so by the reduced mass the stretch of a bond to one of its atoms is too low, by up to about half where that atom is much the lighter. Reactants and products are each at their lowest found, and apart, from runs that aren't among those timed here. Atoms count as bonded within 1.22 times the sum of their covalent radii plus 0.1 Å, and hollows of different stacking aren't told apart.", "search": "The learned potential PET-MAD began 18 scans and 40 guesses with the bonds half made, and refined the lowest, which it also tried at 24 other places. Another learned potential climbed from 32 copies of the lowest tops. DFT tried 3 of the lowest paths, and a lower one may exist. Moves between sites and conformers are taken to be faster than the step. One calculator jumped between all these structures, which is the likely cause of any warning on its trajectory's energy.", "known_errors": ["Against 15 barriers of small molecules on Ru, Rh, Ir and NiAl, derived from measurements (three are those of functionals that match molecular beams, one of them RPBE), the mean absolute error was 0.41 eV (46% of the mean size) in rev-vdW-DF2, 0.50 (55%) in r²SCAN+rVV10, 0.35 (39%) in optB88-vdW and 0.16 (18%) in RPBE. On average rev-vdW-DF2 put the 7 from the gas 0.56 eV (77%) too low, the 5 splittings on the surface 0.29 eV (31%) too low and the 3 recombinations 0.28 eV (22%) too high. In rev-vdW-DF2, 29 differences between them of over 0.2 eV (0.87 on average) were 58% off, and 86% had the right sign. So rev-vdW-DF2 missed our pass mark (0.2 eV and 25%, with differences under 50% off and 85% right in sign). RPBE met it. Trends between faces are barely tested. No measured case had a halogen, a precursor or a large ligand, or was on Mo or a silicide.", "A random 162 steps were searched again on PET-MAD alone, about three times as hard and from another seed. In rev-vdW-DF2 its top was over 0.1 eV lower (about 14% of a typical barrier) in 24, and that much higher in 11. Only 10 of the lower ones were converged saddles that lead to the products, and those were at most 0.5 eV lower.", "As a test of the program alone, VASP made r²SCAN+rVV10 single points on the same structures for 1099 steps of smaller fragments without spin. Its barriers differed from our DFT code's by a mean 0.004 eV (0.6% of their mean size), and by at most 0.03."], "outcome": "The top is a saddle that was converged on DFT's forces, with a negative curvature along its mode. DFT relaxations from its two sides gave the structures before and after it. Those could stop at 0.05 eV/Å, so either may be a shelf and no true minimum.", "top_above_the_reactants_eV": {"rev-vdW-DF2": 0.16, "r²SCAN+rVV10": 0.2, "optB88-vdW": 0.14, "RPBE": 0.1, "range": "0.10 eV, 67% of their mean size (0.06 eV without RPBE)"}, "reaction_energy_eV": {"rev-vdW-DF2": -0.54, "r²SCAN+rVV10": -0.66, "optB88-vdW": -0.58, "RPBE": -0.55, "range": "0.12 eV, 21% of their mean size (0.12 eV without RPBE)", "signs": "agree"}, "rates": {"about": "By transition-state theory, at kT/h over the highest in free energy of the top and the two sides, with no tunnelling, diffusion or count of equivalent paths. Where two fragments meet, a constant is per site, and is to be multiplied by both coverages. The adsorbate's atoms vibrate harmonically on a rigid slab, with imaginary modes and those under 50 cm⁻¹ raised to that, which understates the entropy of what is loosely bound.", "°C": [200, 300, 400], "forward": {"rev-vdW-DF2_zero_point_change_to_the_top_eV": -0.01, "rev-vdW-DF2_prefactor_over_the_top_at_300_°C_per_s": "6.1e+12", "log10_rate_constant_per_s": {"rev-vdW-DF2": [11.1, 11.4, 11.7], "r²SCAN+rVV10": [10.7, 11.1, 11.4], "optB88-vdW": [11.4, 11.6, 11.9], "RPBE": [11.8, 12.0, 12.1], "range": [1.1, 0.9, 0.7], "range_without_RPBE": [0.7, 0.5, 0.5]}}, "backward": {"rev-vdW-DF2_zero_point_change_to_the_top_eV": 0.0, "rev-vdW-DF2_prefactor_over_the_top_at_300_°C_per_s": "2.0e+12", "log10_rate_constant_per_s": {"rev-vdW-DF2": [4.8, 6.1, 7.1], "r²SCAN+rVV10": [3.2, 4.8, 5.9], "optB88-vdW": [4.7, 6.1, 7.0], "RPBE": [5.4, 6.6, 7.4], "range": [2.2, 1.8, 1.5], "range_without_RPBE": [1.6, 1.3, 1.2]}}}, "in_rev-vdW-DF2": {"apart": {"SiFCH3*": "C to 1 Mo; Si to 3 Mo", "SiCH3*": "Si to 4 Mo", "F*": "F to 3 Mo"}, "along_the_path": {"before": {"eV_against_the_top_on_the_structures_mesh": -0.15, "parting_Si5–F6_Å": 1.75, "bonded": "Si to 4 Mo; F to 1 Mo"}, "top": {"eV_against_the_top_on_the_structures_mesh": 0.0, "parting_Si5–F6_Å": 2.17, "bonded": "Si to 4 Mo; F to 1 Mo"}, "after": {"eV_against_the_top_on_the_structures_mesh": -0.75, "parting_Si5–F6_Å": 3.82, "bonded": "Si to 4 Mo; F to 3 Mo"}}, "at_the_top": {"bonds_to_the_slab_Å": {"Si5–Mo(s)": [2.49, 2.49, 2.72, 2.95], "F6–Mo(s)": [2.06]}, "own_bonds_Å": {"C1–H2": 1.1, "C1–H3": 1.1, "C1–H4": 1.1, "C1–Si5": 1.88, "Si5–F6": 2.17}, "bader_charge_e": -0.57, "bader_charges_e": {"C1": -0.7, "H2": 0.03, "H3": 0.04, "H4": 0.04, "Si5": 0.77, "F6": -0.74}, "work_function_eV": {"clean": 4.84, "with_it": 4.71}, "d_band_centre_of_the_bonded_atoms_when_clean_eV": -0.21, "largest_move_of_a_slab_atom_Å": 0.17, "wavenumbers_cm-1": "184i 79 101 114 132 168 197 271 409 698 724 755 1210 1387 1391 2943 3034 3034", "structure_Å": "C1 0.00 0.00 3.73; H2 0.87 -0.63 3.95; H3 0.15 1.00 4.17; H4 -0.90 -0.46 4.17; Si5 -0.21 0.15 1.87; F6 -1.95 1.38 2.23; Mo(s) 1.70 -1.20 0.06; Mo(s) 0.84 1.40 0.00; Mo(s) -1.05 -1.26 0.00; Mo(s) -1.94 1.37 0.17"}}, "run_times": ["a search for a fragment's poses with the learned potential PET-MAD (70 atoms): 291 s on 16 vCPUs (AMD EPYC).", "a search for a step's saddles with the learned potential PET-MAD (70 atoms): 191 s on 16 vCPUs (Intel Xeon).", "rev-vdW-DF2 search for a saddle and its ends in our DFT code, with the learned potential PET-MAD choosing the steps, 2 runs (70 atoms): 503 to 1,048 s each on 16 vCPUs (AMD EPYC, Intel Xeon).", "rev-vdW-DF2 relaxation of a slab in our DFT code (64 atoms): 29 s on 16 vCPUs (AMD EPYC).", "rev-vdW-DF2 single point on a slab in our DFT code, with a search for lower electronic states, 3 runs (64 to 70 atoms): 20 to 450 s each on 16 vCPUs (AMD EPYC, Intel Xeon).", "r²SCAN+rVV10 single point on a slab in our DFT code, with a search for lower electronic states, 2 runs (64 to 70 atoms): 166 to 371 s each on 16 vCPUs (AMD EPYC, Intel Xeon).", "optB88-vdW single point on a slab in our DFT code, with a search for lower electronic states, 2 runs (64 to 70 atoms): 41 to 94 s each on 16 vCPUs (AMD EPYC, Intel Xeon).", "RPBE single point on a slab in our DFT code, with a search for lower electronic states, 2 runs (64 to 70 atoms): 45 to 64 s each on 16 vCPUs (AMD EPYC, Intel Xeon).", "searches for saddles and their ends with a learned potential, and not DFT (70 atoms): 26 s on one shared H100.", "rev-vdW-DF2 force constants of an adsorbate by finite differences in our DFT code (70 atoms): 609 s on 16 vCPUs (AMD EPYC)."]}